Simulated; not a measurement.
{"formula": "Li2Ba3TaO6", "space_group": "P-3m1", "property": "relaxed structure and formation energy", "method": {"name": "r²SCAN", "program": "dft", "known_error": "On oxides and halides in our tests, it missed measured formation enthalpies by 0.07 eV per atom and volumes by 1% on average. Its competing phases and elements may have used any of our builds. Put on one zero, their energies agreed within 0.13 meV per atom in nine of ten, but about one magnetic run in fifty ended in another state."}, "notes": ["A learned potential took the relaxation's first steps, and DFT finished it. No distortion of lower symmetry was looked for, except any that an order of spins or orbitals brings, so the crystal may be unstable against one.", "The values with spin–orbit coupling rest on a further run, with no atom moved and the spins started along c. All the others leave it out.", "The hull is built from a list of measured and predicted phases of these elements, in the same method. Most of those were relaxed by a learned potential and then loosely by DFT, which in a few left the potential's cell as it was.", "In our tests the cohesive energies of 22 transition metals missed by 0.4 eV per atom on average, and a compound carries its elements' errors in proportion.", "The states at the Fermi level are averaged over about 0.1 eV.", "A label such as Ba1 counts that element's sites, in the structure's order.", "The formation energy is relative to bcc Li, bcc Ba, bcc Ta and O₂ molecules.", "Our list of phases has no other structure of this formula, so none was compared.", "Without a U, r²SCAN can turn an insulating oxide or halide with moments into a metal.", "r²SCAN can give a metal moments that are too large, or that the real one lacks, and can choose the wrong order."], "caution": "Some of these results are doubtful; see the notes after them.", "structure": {"cell": {"a": 5.842, "c": 6.963}, "sites": [["Li", "2d", "1/3", "2/3", 0.2338], ["Ba", "1a", 0, 0, 0], ["Ba", "2d", "1/3", "2/3", 0.6429], ["Ta", "1b", 0, 0, 0.5], ["O", "6i", 0.1598, 0.8402, 0.3304]], "relaxed_in": "r²SCAN", "before_relaxation": {"source": "a calculated one from the Alexandria database", "space_group": "P-3m1", "cell": {"a": 5.913, "c": 7.024}, "sites": [["Li", "2d", "1/3", "2/3", 0.2318], ["Ba", "1a", 0, 0, 0], ["Ba", "2d", "1/3", "2/3", 0.6426], ["Ta", "1b", 0, 0, 0.5], ["O", "6i", 0.1595, 0.8405, 0.3303]]}}, "values": {"formation_energy_eV_per_atom": -2.752, "energy_above_hull_meV_per_atom": 22, "cohesive_energy_eV_per_atom": 5.61, "band_gap_eV": 0.0, "states_at_fermi_level_per_eV_per_atom": 0.13, "unenhanced_sommerfeld_coefficient_mJ_per_K2_per_mol_of_atoms": 0.3, "density_g_per_cm3": 5.67, "volume_Å3_per_atom": 17.15, "magnetic_order": "ferromagnetic", "kind_of_order_is_decided_in_this_method": false, "net_moment_μB_per_formula_unit": 0.83, "formation_energy_with_spin_orbit_eV_per_atom": -2.752, "band_gap_with_spin_orbit_eV": 0.0, "dimensions_of_bonding": 3, "is_polar": false, "nearest_neighbours_Å": {"Li–O": 1.88, "Ta–O": 2.0, "Ba–O": 2.8}, "neighbours": {"Li": "3 O at 1.88 Å [LiO₃, with angles of 108°]", "Ba1": "6 O at 2.81 Å", "Ba2": "9 O (3 at 2.80 and 6 at 2.93 Å) and 1 Li at 2.85 Å", "Ta": "6 O at 2.00 Å [TaO₆ octahedron]", "O": "1 Li at 1.88 Å, 1 Ta at 2.00 Å and 4 Ba (1 at 2.80, 1 at 2.81 and 2 at 2.93 Å)"}, "shortest_distances_of_other_pairs_Å": {"Ba–Ta": 3.48, "Li–Ta": 3.85, "Ba–Ba": 3.92}, "lowest_mixture_of_other_formulas": [{"formula": "LiBa3TaO6", "space_group": "R-3c", "share_of_atoms": 0.733, "formation_energy_eV_per_atom": -3.002, "structure_is_by_analogy": true}, {"formula": "Li2O", "space_group": "Fm-3m", "share_of_atoms": 0.15, "formation_energy_eV_per_atom": -1.982, "structure_is_from": "the Materials Project"}, {"formula": "BaO", "space_group": "Fm-3m", "share_of_atoms": 0.1, "formation_energy_eV_per_atom": -2.759, "structure_is_from": "the Materials Project"}, {"formula": "Ta", "space_group": "P-42_1m", "share_of_atoms": 0.017, "formation_energy_eV_per_atom": -0.01, "lies_below_the_elements_reference": true, "structure_is_from": "the Materials Project"}], "energy_above_that_mixture_meV_per_atom": 22}, "notes_on_the_results": {"notes": ["Through its 3 O, Li shares a face with 1 Ba, edges with 3 Ba, and corners with 3 Ba and 3 Ta. Through its 6 O, Ba1 shares faces with 2 Ta, edges with 6 Ba, and corners with 6 Li and 6 Ba (Ba–O–Ba 176°). Through its 9 O, Ba2 shares faces with 1 Li, 3 Ba and 3 Ta, edges with 3 Li and 3 Ba, and corners with 9 Ba. Through its 6 O, Ta shares faces with 8 Ba, and corners with 6 Li.", "The magnetic order is undecided, since no order with opposed spins was tried.", "Its Fermi level lies about 1.4 eV above a gap of about 1.3 eV, with 1 electron between them for every 12 atoms.", "Its states at the Fermi level have no value with spin–orbit coupling, since the ground state and the further runs with it and without it don't all have the same net moment, which may or may not be the coupling's doing."]}, "run_times": {"relaxation_and_ground_state": ["The learned potential PET-MAD, first guess at the structure, which DFT may not use (12 atoms): 9 s on 4 vCPUs (Intel Xeon).", "r²SCAN single point, 5 runs (12 atoms): from 14 s (5×5×5 k-mesh, light settings) to 33 s (525 k-points) on 4 vCPUs (Intel Xeon), summing to 1.9 min.", "r²SCAN single point (12 atoms, 525 k-points, spin-polarised): 16 s on 16 vCPUs (Intel Xeon).", "r²SCAN relaxation (12 atoms, 243 k-points, spin-polarised, 5 steps): 16 s on 16 vCPUs (Intel Xeon).", "r²SCAN single point with band energies (12 atoms, 525 k-points, bands at 131 k-points, spin-polarised): 19 s on 16 vCPUs (Intel Xeon).", "r²SCAN single point with density of states (12 atoms, 5×5×5 k-mesh, 10×10×10 k-mesh for the density of states, spin-polarised): 17 s on 16 vCPUs (Intel Xeon).", "r²SCAN+SOC single point with density of states (12 atoms, 5×5×5 k-mesh, 10×10×10 k-mesh for the density of states): 51 s on 16 vCPUs (Intel Xeon).", "Together these used 40 vCPU-minutes."]}}